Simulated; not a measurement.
{"formula": "Sr3Ge2N2", "space_group": "P2_1/m", "property": "Seebeck coefficient against doping and temperature", "of": {"carriers": "holes"}, "method": {"name": "Boltzmann equation at a constant relaxation time, on HSE06's bands with spin–orbit coupling, as our own script fitted them to its levels and r²SCAN's", "program": "The DFT code and BoltzTraP2 26.3.1", "known_error": "In our tests on five undoped semimetals at 300 K, it had the wrong sign in two, and missed the measured coefficients by 8 to 79 μV/K, while it gave another, Fe₂VAl, a false gap of about 1 eV. In later tests with the DFT code on ScAs and WSi₂, whose bands overlap by over 1 eV, it had the right signs, and missed their small coefficients by up to 7 μV/K. Our only test on a doped crystal whose bands overlap by over 0.1 eV in r²SCAN was Cu₃SbSe₄, which is really a semiconductor, and there it missed measured coefficients by up to 370 μV/K. Our checks add no k-points between the lines that a note describes, so a value can occasionally be off by several times what they show, above all where many bands cross near an edge, as in a supercell."}, "notes": ["Each mass is that of one parabolic band with as many holes and the same conductivity or Seebeck coefficient. Those are of the holes alone, and count the undoped crystal's own among them. The Seebeck mass is null where no such band was found.", "While one sign of carrier conducts, the coefficient depends on how the relaxation time changes with energy, and not on its length. The second set of values has scattering in proportion to the density of states, which in doped crystals missed measurements by more, nearly always falling short, and sometimes had the wrong sign. Among undoped semimetals it had the measured sign in CoSi, NbP, NbAs, TaAs and ScAs, but on r²SCAN's bands not in Fe₂VAl.", "Doping only moves the Fermi level in the static crystal's bands, which is crude at 10²¹ per cm³. Phonon drag and polarons are left out, and whether the crystal can be so doped or so heated isn't calculated."], "caution": "Some of these results are doubtful; see the notes after them.", "values": {"net_doping_per_cm3": [1e+18, 1e+19, 1e+20, 1e+21], "seebeck_coefficient_microvolt_per_K": {"300 K": [-3, -3, -3, -4], "600 K": [-6, -6, -6, -9], "900 K": [-9, -9, -9, -15]}, "seebeck_coefficient_with_scattering_by_density_of_states_microvolt_per_K": {"300 K": [-6, -6, -6, -8], "600 K": [-12, -12, -12, -18], "900 K": [-18, -18, -18, -28]}, "seebeck_coefficient_by_axis_microvolt_per_K": {"best conducting": {"300 K": [-3, -3, -3, -4], "600 K": [-6, -6, -6, -9], "900 K": [-9, -9, -10, -15]}, "second": {"300 K": [null, null, null, null], "600 K": [null, null, null, null], "900 K": [null, null, null, null]}, "third": {"300 K": [null, null, null, null], "600 K": [null, null, null, null], "900 K": [null, null, null, null]}}, "conductivity_over_relaxation_time_1e18_per_ohm_m_s": {"300 K": [130, 130, 120, 120], "600 K": [130, 120, 120, 120], "900 K": [120, 120, 120, 120]}, "conductivity_over_relaxation_time_by_axis_1e18_per_ohm_m_s": {"best conducting": {"300 K": [360, 360, 360, 330], "600 K": [360, 360, 360, 330], "900 K": [360, 360, 360, 330]}, "second": {"300 K": [null, null, null, null], "600 K": [null, null, null, null], "900 K": [null, null, null, null]}, "third": {"300 K": [null, null, null, null], "600 K": [null, null, null, null], "900 K": [null, null, null, null]}}, "undoped_seebeck_coefficient_microvolt_per_K": {"300 K": -3, "600 K": -6, "900 K": -9}, "undoped_seebeck_coefficient_with_scattering_by_density_of_states_microvolt_per_K": {"300 K": -6, "600 K": -12, "900 K": -18}, "undoped_seebeck_coefficient_by_axis_microvolt_per_K": {"best conducting": {"300 K": -3, "600 K": -6, "900 K": -9}, "second": {"300 K": null, "600 K": null, "900 K": null}, "third": {"300 K": null, "600 K": null, "900 K": null}}, "undoped_conductivity_over_relaxation_time_1e18_per_ohm_m_s": {"300 K": 130, "600 K": 130, "900 K": 120}, "undoped_conductivity_over_relaxation_time_by_axis_1e18_per_ohm_m_s": {"best conducting": {"300 K": 360, "600 K": 360, "900 K": 360}, "second": {"300 K": null, "600 K": null, "900 K": null}, "third": {"300 K": null, "600 K": null, "900 K": null}}, "undoped_carriers_of_each_sign_per_cm3": {"300 K": 3.6e+21, "600 K": 3.6e+21, "900 K": 3.6e+21}, "fermi_level_below_the_valence_band_top_eV": {"300 K": [1.23, 1.24, 1.25, 1.4], "600 K": [1.23, 1.23, 1.25, 1.4], "900 K": [1.23, 1.23, 1.25, 1.39]}, "conductivity_mass_in_electron_masses": {"300 K": [2.4, 2.4, 2.4, 2.7], "600 K": [2.4, 2.4, 2.4, 2.7], "900 K": [2.4, 2.4, 2.5, 2.8]}, "seebeck_mass_in_electron_masses": {"300 K": [null, null, null, null], "600 K": [null, null, null, null], "900 K": [null, null, null, null]}, "overlap_of_these_bands_eV": 1.85}, "structure": {"cell": {"a": 9.041, "b": 3.884, "c": 9.636, "beta": 112.44}, "sites": [["Sr", "2e", 0.0197, 0.25, 0.1702], ["Sr", "2e", 0.6194, 0.25, 0.8537], ["Sr", "2e", 0.8169, 0.25, 0.4433], ["Ge", "2e", 0.2568, 0.25, 0.8482], ["Ge", "2e", 0.4158, 0.25, 0.4437], ["N", "2e", 0.0694, 0.25, 0.6741], ["N", "2e", 0.1842, 0.25, 0.0067]], "relaxed_in": "r²SCAN", "starting_structure": "a measured one from the Crystallography Open Database"}, "ground_state": {"method": "r²SCAN", "program": "dft", "energy_above_hull_meV_per_atom": 0, "magnetic_order": "none"}, "notes_on_the_results": {"notes": ["The bands are r²SCAN's, corrected by a fit to HSE06's own levels at 50 k-points. Near the edges the fit misses a point that is left out of it by about 5 meV, on average.", "The bands have an overlap of 1.85 eV. A narrow gap or an overlap can change much with the method, and these results with it. HSE06 was made self-consistent on a thin k-mesh, which can widen a narrow gap by about 0.05 eV.", "Within 0.3 eV of their top, the valence bands have maxima at the zone-boundary point k = (0.5, 0, 0) (one valley). Here k is in the reciprocal axes of the conventional cell. Valleys with a barrier of under 15 meV between them count as one. Where two bands cross, the interpolation can make the crossing look like a valley.", "The sums count the calculated bands' states within 1.2 eV of the band edges, with BoltzTraP2's limit on the Fermi function's argument (fd._FD_XMAX) set to 60. For the second set, our script finds the mean squared velocity at each energy in bins of 0.005 meV, on up to eight randomly shifted k-meshes.", "BoltzTraP2 interpolated the bands from 4,645 k-points that symmetry leaves distinct, and misses further points in and around the overlap by about 1 meV. The crystal's lattice planes lie up to 8.9 Å apart, so each k-point near a band edge was put on a line of 16 across the zone, at right angles to those planes. As a check, the sums were repeated with lines of half as many, and with a Fourier series that is smoother from one line to the next, and on a coarser mesh of the interpolated bands, each time with other random shifts. That changes the given tables of Seebeck coefficients and conductivities by 4% or less, with a coefficient's size taken as at least 86 μV/K and at most 500. Any that it changes by over 5%, or doesn't give, is null, as is an axis's coefficient wherever its conductivity is. So is any mass or power factor that rests on one, or itself changes by over 10%, or whose best doping isn't settled. The values along an axis are null wherever it conducts under 2% as well as the best, since the fit's errors of a few meV can exceed the bands' own dispersion along it.", "If the real crystal has a gap, even HSE06 may leave it too narrow or closed, since the structure was relaxed without one, which can move the bonds that set it.", "The undoped crystal's own electrons and holes change the coefficient by 10 μV/K or more up to 10²¹ per cm³ at 300 K, up to 10²¹ at 600 K and up to 10²¹ at 900 K, and the second set's often at heavier doping and lower temperature too. Those values, of which some even have their sign reversed, hang on the overlap, and on giving electrons and holes the same relaxation time.", "The undoped values hang on the overlap, and the coefficient above all on the assumption that electrons and holes have the same relaxation time.", "The values without an axis are for grains of all orientations side by side. In so low a symmetry the axes are the conductivity's principal ones, which are found anew at each doping and temperature. It can conduct under 5% as well along the second and along the third as it does at best, so the coefficient there is of little use, and a few carriers of the other sign can set it.", "No doping that was calculated gives the coefficient the carriers' own sign, so they have no power factor."]}, "run_times": {"this_property": ["r²SCAN+SOC single point with band energies, 49 runs (14 atoms, 168 k-points): from 30 s (bands at 8 k-points) to 8.0 min (bands at 107 k-points) on 16 vCPUs, summing to 1.9 h.", "Gaussian-process model of a hybrid's correction to the bands, 4 runs: 2 s each on 4 vCPUs (AMD EPYC), summing to 8 s.", "HSE06+SOC single point with band energies, 4 runs (14 atoms, 18 k-points, light settings): from 8.2 min (bands at 9 k-points) to 11 min (bands at 12 k-points) on 32 vCPUs (AMD EPYC), summing to 39 min.", "BoltzTraP2, band interpolation and Boltzmann transport, 2 runs (14 atoms, 14 bands, 4,645 irreducible k-points): 5.0 to 5.3 min each on 16 vCPUs (AMD EPYC).", "BoltzTraP2, band interpolation and Boltzmann transport, 2 runs (14 atoms, 14 bands): 1.8 min (2,329 irreducible k-points) and 2.2 min (4,645 irreducible k-points) on 4 vCPUs.", "BoltzTraP2, band interpolation and search for valleys (14 atoms, 14 bands, 785 irreducible k-points): 27 s on 4 vCPUs (Intel Xeon).", "Together these used 53 vCPU-hours."]}}